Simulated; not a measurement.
{"title": "Electromigration: the electrons' wind on dissolved Al as it jumps into a vacancy of Rh", "method": "Plane-wave PAW DFT, at 570 eV with a Fermi–Dirac smearing of 0.1 eV and no spin–orbit coupling, in a cell of 64 sites at the cold lattice. r²SCAN relaxed this named jump's ends, from shaken starts, and its path, by a nudged elastic band of five images, and searched its start and top for lower electronic states. Other routes through the crystal weren't searched here. On a spline through that band, and with no further relaxation, 9 images (half of them by symmetry) gave self-consistent Hamiltonians on 5×5×5 k-points, which the program projected on s, p and d orbitals on 2×2×2. The highest energy is that of a parabola through the top three. The wind is from our own script, and not from that program. It sets each Hamiltonian into the infinite crystal, solves for the scattered waves at the Fermi level (broadened by 0.06 eV) to all orders, fills them as a current would with one relaxation time for all, and sums their work on the atom and its yielding neighbours. Between images it interpolates the Hamiltonians by a cubic, and takes more points of that wherever the force peaks. PBEsol, RPBE and LAK take the same path, scaled to each one's own volume of the crystal, and start from the same spin state. This is a jump in the bulk, whereas atoms in a thin line mostly move along its boundaries and faces. LAK's energies aren't given.", "our tests": "From cells of 64 sites to ones of 108 or 125, r²SCAN's K changed by 1 to 11% for the own atoms of Al, Cu and Mo, by 9 µΩ·cm (over half of a value near zero) for Rh's, and by 40% for Ni in NiAl. From about 100 sites to twice as many, it changed by 7% for that jump and by 4% for one of Al in CuAl2. Twice as many images changed it by 2% or less for Mn in Cu and Nb in Al3Nb, by 3 and 12 µΩ·cm (17% and nearly all, of values near zero) for Ir in IrAl and Rh in RhSi, and by 6 to 48% for Co in Cu, Rh, Ir, W and Co2Si, whose electronic state seems to switch on the way. A band of 11 images changed it by at most 5% in five crooked jumps, and twice the broadening raised Mo's by 11%. On unrelaxed jumps in PBEsol, a rough second route through the program's own linear response gave the force at the top within about 15% in Cu and Al and 35% in Mo. The single relaxation time is untested, and matters most where electrons and holes nearly cancel.", "lab check": "This method missed its lab check. Against 14 firmly measured effective charges times resistivities, nearly all in noble or simple metals, the main method had the wrong sign in 1 (sodium, whose cold cell distorted), and erred by a factor of 1.7 on average, with a wrong sign counted as tenfold. Against 14 less certain ones it had the wrong sign in 4, and the factor was 3.3. In transition metals its sign was wrong in 3 of 4. Most measurements include the direct force, and laboratories differ severalfold. We found none for Ru, Mo, Rh, Ir, W or a compound.", "host": {"formula": "Rh", "structure": "fcc", "space group": "Fm-3m (225)", "a, b and c in r²SCAN, Å": [3.802, 3.802, 3.802]}, "jump": {"sites": "from the Rh site to another", "length, Å": 2.69, "in units of a, b and c": [0.0, 0.5, 0.5]}, "result": {"about": "K is the current's work over the whole jump, divided by the jump's length, the charge e and the current density. It's negative where the atom is pushed along the electrons' flow, towards the anode, and K over the metal's resistivity is the wind's part of this jump's effective charge Z*. The field's direct force isn't in it. An element's measured Z* combines all the jumps that carry it through the crystal, and a solute's also has the flow of vacancies around it.", "the wind's coefficient K, in µΩ·cm, for a current along the jump": {"r²SCAN": 50, "PBEsol": 51, "RPBE": 52, "LAK": 47}, "K with the Fermi level 0.05 eV lower and higher, in r²SCAN": [52, 48], "direction": "As calculated, with the current along the jump, the wind pushes it against the electrons' flow in each method, and their range is 10% of their mean. K's real sign may be the opposite, since this method often had the wrong sign against the few, uncertain measurements in transition metals.", "the size of its mean force at 10 MA/cm², in r²SCAN, eV/µm": 0.05, "the highest energy over the start, with no current, eV": {"r²SCAN": 0.73, "PBEsol": 0.73, "RPBE": 0.67}, "rates": {"about": "The common logarithm of (kT/h) exp(−E/kT), per second, for this jump once the vacancy is there, with the highest energy as E. The prefactor is assumed, so it may be a power of ten or two off. In our tests, larger cells changed such barriers by up to 7%, or by up to about 2.5 powers of ten at 105 °C.", "105 °C": {"r²SCAN": 3.2, "PBEsol": 3.2, "RPBE": 4.0}, "400 °C": {"r²SCAN": 7.7, "PBEsol": 7.7, "RPBE": 8.1}}}, "along the path, in r²SCAN": {"the atom's progress along the jump at each image, Å": [0.06, 0.36, 0.68, 1.01, 1.34, 1.67, 2.0, 2.32, 2.63], "energy at each image, eV": [0.0, 0.13, 0.39, 0.64, 0.73, 0.64, 0.39, 0.13, 0.0], "K in each stretch between images, µΩ·cm": [140, 79, 16, -19, -19, 16, 80, 139], "its nearest atoms in r²SCAN, Å": {"at the start": ["4 Rh at 2.66", "2 Rh at 2.67", "4 Rh at 2.71", "1 Rh at 2.72"], "at the top": ["4 Rh at 2.42"]}, "the whole defect's resistivity, µΩ·cm per at.%": {"by our script, with Ziman's formula, along the jump": {"at the start": 4.83, "at the middle image": 4.83}, "at the start, as a mean over directions": {"by that formula": 5.59, "by the program's own solver, in r²SCAN": 5.6}}}, "series": ["The electrons' wind on dissolved Al in conductors for wiring", "The electrons' wind on atoms that jump 2.69 Å into a vacancy of Rh"], "structures, in r²SCAN": {"crystal": {"primitive vectors, Å": [[0.0, 1.9011, 1.9011], [1.9011, 0.0, 1.9011], [1.9011, 1.9011, 0.0]], "atoms, Å": ["Rh 0 0 0"], "supercell, in primitive vectors": [[4, 0, 0], [0, 4, 0], [0, 0, 4]]}, "the jump's two sites, Å": [[0.0, 0.0, 0.0], [0.0, 1.9011, 1.9011]], "the atom and its nearest at the start, from its first site": ["Al 0 0.04 0.04", "Rh 1.901 1.897 0.016", "Rh 1.9 0.016 1.896", "Rh -1.9 0.017 1.896", "Rh -1.9 1.897 0.016", "Rh 0 -1.875 1.899", "Rh 0 1.9 -1.874", "Rh -1.898 0 -1.895", "Rh 1.899 0 -1.896", "Rh -1.899 -1.897 0", "Rh 1.899 -1.897 0", "Rh 0 -1.885 -1.884", "Rh 0 0.019 3.778", "Rh 0 3.779 0.018", "Rh 3.796 0.001 0", "Rh -3.796 0.001 0", "Rh 0 -0.001 -3.791", "Rh 0 -3.792 -0.001"], "the atom and its nearest at the top, from its first site": ["Al 0 0.95 0.95", "Rh 2.002 1.912 -0.011", "Rh 2.002 -0.011 1.911", "Rh -2.003 -0.01 1.912", "Rh -2.002 1.912 -0.01", "Rh 0 -1.845 1.871", "Rh 0 1.872 -1.844", "Rh 0 0.029 3.746", "Rh 0 3.746 0.03", "Rh -1.887 -0.004 -1.872", "Rh 1.887 1.905 3.773", "Rh -1.887 -1.873 -0.004", "Rh 1.887 3.774 1.905", "Rh -1.888 1.906 3.774", "Rh 1.888 -0.005 -1.873", "Rh -1.888 3.775 1.906", "Rh 1.888 -1.874 -0.005", "Rh 0 3.776 3.775", "Rh 0 -1.875 -1.874"]}, "run_times": ["r²SCAN relaxation of the perfect crystal (1 atoms): 4 s on 8 vCPUs (AMD EPYC).", "r²SCAN relaxations and nudged elastic band in the DFT code (63 atoms): 2,211 s on 16 vCPUs (AMD EPYC).", "r²SCAN single points along a jump, with their models in local orbitals, in the DFT code (63 atoms): 730 s on 16 vCPUs (AMD EPYC).", "PBEsol stresses of the perfect crystal, for its volume, in the DFT code (1 atoms): 6 s on 8 vCPUs (AMD EPYC).", "PBEsol single points along a jump, with their models in local orbitals, in the DFT code (63 atoms): 1,303 s on 16 vCPUs (Intel Xeon Platinum 8488C).", "RPBE stresses of the perfect crystal, for its volume, in the DFT code (1 atoms): 6 s on 8 vCPUs (AMD EPYC).", "RPBE single points along a jump, with their models in local orbitals, in the DFT code (63 atoms): 1,660 s on 16 vCPUs (Intel Xeon).", "LAK stresses of the perfect crystal, for its volume, in the DFT code (1 atoms): 7 s on 8 vCPUs (AMD EPYC).", "LAK single points along a jump, with their models in local orbitals, in the DFT code (63 atoms): 1,830 s on 16 vCPUs (Intel Xeon Platinum 8488C).", "r²SCAN residual resistivity in the DFT code (63 atoms): 96 s on 16 vCPUs (AMD EPYC)."]}